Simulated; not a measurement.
{"formula": "PbPtH2F8", "space_group": "C2/m", "property": "orbital make-up of the electronic states", "method": {"name": "r²SCAN+rVV10, with Löwdin's projections of the states", "program": "our DFT code", "known_error": "In our tests on 61 crystals, our DFT code and VASP agreed within 0.05 eV on a centre and 1 point on a share nine times in ten, but another choice of orbitals often changes a share by 10 to 60% of itself, and typically moves a centre by 0.1 eV, or by 0.3 for an early metal's d and 0.7 for a metal's p."}, "notes": ["Our DFT code projects the states on free atoms' orbitals, made orthogonal by Löwdin's method, and our own script averages over energy, so counts and shares are approximate.", "A shell's centre is the mean energy of the middle 80% of its filled states, over all its element's atoms, and its marks are the means around their 10% and 90% points. Its count includes its share of the bonds, so a formally empty shell has one too.", "What a shell has below the lowest energy that is counted, as in the 2s bands of N, O and F, is left out, so its count can be short.", "Energies are from the valence-band top, and states are counted down to −12 eV, or −17 for Pb 6s. A shell may have gaps between its marks, so its centre is a mean and needn't be a level. Weight in a distant band can pull a mark far out, and the centre too.", "The shares of the highest filled and the lowest empty state are means over any states that are degenerate with them. Those within 0.3 eV can differ, since a flatter band nearby can outweigh that state.", "The rest of the states lies in shells that aren't named, such as most elements' outer s, or in no orbital, as between the atoms. Most metals' empty p shells aren't projected on, so their neighbours' counts and shares take in part of that weight.", "These states are calculated without spin–orbit coupling, which would split Pb 6p and Pt 5d.", "The remaining notes are on the crystal's structure and ground state.", "In our tests on compounds of Rh, Ir, Pd, Pt or Au with oxygen or a halogen, the gap in r²SCAN+rVV10 was typically 30 to 50% narrower than HSE06's, which may itself be too wide.", "With spin–orbit coupling a gap in r²SCAN+rVV10 is usually too narrow, so it needn't be nearer the real one than the gap without."], "structure": {"cell": {"a": 8.287, "b": 5.271, "c": 7.111, "beta": 101.71}, "sites": [["Pb", "2a", 0, 0, 0], ["Pt", "2c", 0, 0, 0.5], ["H", "4i", 0.2899, 0, 0.7688], ["F", "4i", 0.2389, 0, 0.5684], ["F", "4i", 0.3098, 0, 0.9128], ["F", "8j", -0.0098, 0.2443, 0.2935]], "relaxed_in": "r²SCAN+rVV10", "starting_structure": "a calculated one from the Alexandria database"}, "values": {"filled_shells": {"Pb 6s": {"electrons_per_atom": 1.9, "centre_eV": -5.72, "lower_mark_eV": -7.8, "upper_mark_eV": -1.7}, "Pb 6p": {"electrons_per_atom": 0.6, "centre_eV": -4.5, "lower_mark_eV": -6.4, "upper_mark_eV": -1.8}, "Pt 5d": {"electrons_per_atom": 7.4, "centre_eV": -3.42, "lower_mark_eV": -6.7, "upper_mark_eV": -0.4}, "H 1s": {"electrons_per_atom": 0.3, "centre_eV": -7.66, "lower_mark_eV": -8.0, "upper_mark_eV": -6.0}, "F 2p": {"electrons_per_atom": 5.5, "centre_eV": -3.97, "lower_mark_eV": -6.9, "upper_mark_eV": -2.0}}, "shares_within_0.3_eV_of_the_valence_band_top_percent": {"F 2p": 49, "Pt 5d": 44, "Pb 6s": 6, "the rest": 1}, "shares_within_0.3_eV_of_the_conduction_band_bottom_percent": {"Pt 5d": 52, "F 2p": 32, "Pb 6p": 10, "the rest": 7}, "shares_of_the_highest_filled_state_percent": {"F 2p": 51, "Pt 5d": 41, "Pb 6s": 7, "the rest": 1}, "shares_of_the_lowest_empty_state_percent": {"Pt 5d": 49, "F 2p": 28, "Pb 6p": 15, "the rest": 8}}, "ground_state": {"method": "r²SCAN+rVV10", "program": "our DFT code", "energy_above_hull_meV_per_atom": 77, "magnetic_order": "none"}, "run_times": {"this_property": ["Our DFT code, r²SCAN+rVV10 single point with density of states (12 atoms, 144 k-points, 1,352-point k-mesh for the density of states): 28 s on 16 vCPUs (Intel Xeon)."]}}